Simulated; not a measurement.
{"formula": "KSi2P3", "space_group": "C2/c", "property": "point defect", "of": {"defect": "S on P's site", "site": ["P", "8f", 0.1719, 0.0624, 0.9364]}, "method": {"name": "r²SCAN supercell at one k-point, searched from several starting structures in PBEsol, corrected for its size, and set against HSE06's band edges", "program": "VASP 6.6.1, with our DFT code for the band edges and the permittivity, and pydefect 0.10.1 for the correction", "known_error": "Twenty donors' levels were 0.15 eV from measured ones on average, but the seven deeper than 0.1 eV were 0.4 off and the worst 1.4; formation energies were 0.5 eV off for Schottky and Frenkel pairs, nearly all in halides, and a like calculation of neutral oxygen vacancies was 0.8 eV off."}, "notes": ["Only the nearest neighbours are listed, so longer bonds may be left out.", "The remaining notes are on the crystal's structure and ground state.", "The gap in r²SCAN is typically 20 to 30% too narrow, by our tests."], "caution": "Some of these results are doubtful; see the notes after them.", "structure": {"cell": {"a": 10.17, "b": 10.169, "c": 21.15, "beta": 96.91}, "sites": [["K", "8f", 0.0791, 0.1877, 0.0678], ["K", "8f", 0.1703, 0.4371, 0.432], ["Si", "4e", 0, 0.0605, 0.25], ["Si", "4e", 0, 0.5643, 0.25], ["Si", "8f", 0.0311, 0.1876, 0.874], ["Si", "8f", 0.2191, 0.4376, 0.6265], ["Si", "8f", 0.2481, 0.1876, 0.75], ["P", "8f", 0.0786, 0.3129, 0.5637], ["P", "8f", 0.1019, 0.4306, 0.185], ["P", "8f", 0.1155, 0.0554, 0.6838], ["P", "8f", 0.1345, 0.1942, 0.3151], ["P", "8f", 0.1487, 0.3197, 0.8162], ["P", "8f", 0.1719, 0.0624, 0.9364]], "relaxed_in": "r²SCAN", "starting_structure": "a measured one from the Crystallography Open Database"}, "values": {"host_band_gap_eV": 1.68, "stable_charges": [1, 0], "further_charges_may_be_stable": true, "transition_levels": [{"charges": "+1/0", "above_valence_band_eV": 1.64, "below_conduction_band_eV": 0.04, "kind": "shallow donor"}], "formation_energy_with_fermi_level_at_valence_band_top_eV": {"+1": -0.74, "0": 0.9}, "formation_energy_with_fermi_level_in_mid_gap_eV": 0.1, "growth_for_these_energies": {"favours_the_defect": "most", "chemical_potentials_from_elements_at_0_K_eV": {"S": -1.31, "P": -0.11}, "in_equilibrium_with": ["solid SiP from the Materials Project", "solid K₂SiS₃ (structure by analogy)"]}}, "ground_state": {"method": "r²SCAN", "program": "our DFT code", "energy_above_hull_meV_per_atom": 0, "magnetic_order": "none"}, "notes_on_the_results": {"notes": ["Charges from +1 to −1 were calculated, in a supercell of 96 atoms whose images lie 10.2 Å apart. There, at one mean-value k-point, away from Γ, VASP relaxed eleven defect structures with PBEsol, and then, with r²SCAN, the best at each charge that the defect held. A relaxation stops, often at its first step in the second functional, once it is predicted to gain under 4 meV more in the first or 8 meV in the second, and that gain is counted. One that runs out of steps may have up to 50 meV left. The size correction (after Kumagai and Oba) uses a static permittivity of 8.9 to 11.3 by axis. Of three sites it is on the one that is lowest at a charge of +1, by 0.82 and 0.84 eV in PBEsol. Its other charges were started only there, and on another site its levels may differ. Of the six sites that P has, only three were calculated.", "Aligned by the mean electrostatic potential, HSE06's valence-band top lies 0.31 eV below r²SCAN's, and its conduction-band bottom 0.13 eV above r²SCAN's, whose gap is 1.24 eV with the supercell's settings. Unless it is said below, a deep level stays put while those edges move, so its depth changes by that edge's shift.", "The level (+1/0) is shallow: no deeper state of its electron was found by a search that began in PBEsol, and a hydrogen-like model with a calculated band mass of 0.34 free-electron masses binds it by roughly 0.043 eV.", "At a charge of +1, it has 2 Si at 2.23 Å, where P had 2 Si at 2.23 Å.", "At a charge of −1 the extra electrons spread widely from each of the search's usual starting structures that settled in PBEsol, whose conduction band lies too low. So three distorted starting structures were relaxed again at a k-point where that band lies 0.69 eV higher. None gave a settled structure with those electrons localised in the gap. A DX centre isn't ruled out.", "With the Fermi level less than 0.74 eV above the valence-band top its energy is below zero, so it would form until it had pushed the Fermi level back."]}, "run_times": {"this_property": ["Our DFT code, r²SCAN single point (48 atoms, 15 k-points): 9 s on 16 vCPUs (AMD EPYC).", "Our DFT code, HSE06 single point with band energies (48 atoms, 9 k-points, bands at 1 k-point): 3.2 min on 32 vCPUs (Intel Xeon).", "Our DFT code, r²SCAN single point with band energies (48 atoms, 18 k-points, bands at 4 k-points): 28 s on 4 vCPUs (Intel Xeon 6975P-C).", "Our DFT code, r²SCAN DFPT Γ-point phonons, permittivity and Born charges with their ground state (48 atoms, 24 k-points, further k-points of its own for the field's response): 5.1 min on 16 vCPUs (AMD EPYC).", "pydefect, finite-size charge corrections, 10 runs: 2 to 3 s each on 4 vCPUs (AMD EPYC), summing to 21 s.", "Its runs, timed or not, include those on the perfect crystal, and any on an element, but not those behind its hull of competing phases."]}}